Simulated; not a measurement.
{"formula": "Ca2Fe2As2N", "space_group": "C2/m", "property": "Bader charges", "method": {"name": "r²SCAN, with Bader's analysis of the density", "program": "our DFT code", "known_error": "In our tests on over 100 crystals, our DFT code's and VASP's mean charges of an element differed by 0.01 e in the median, and by about 0.3 e at most, in perchlorates, where our DFT code's match a calculation with all the electrons."}, "notes": ["A Bader charge is not an oxidation state: in a salt it's usually smaller, and in an alloy it also counts how the atoms share the space.", "Our own script averages the atoms' charges, and gives any maximum of the density on a bond between two like atoms of a non-metal or metalloid to those atoms.", "The remaining notes are on the crystal's structure and ground state.", "r²SCAN's large moments can open a gap in a chalcogenide or pnictide of Fe, Co or Ni that is really a metal, as FeSe is, though a real gap may also be over twice as wide.", "r²SCAN can choose the wrong magnetic order, or give one to a crystal that really has none."], "caution": "The crystal's structure or ground state is in some doubt; see the notes after the results.", "structure": {"cell": {"a": 11.124, "b": 3.803, "c": 6.901, "beta": 121.65}, "sites": [["Ca", "4i", 0.4493, 0, 0.7137], ["Fe", "4i", 0.1835, 0, 0.0662], ["As", "4i", 0.1803, 0, 0.7079], ["N", "2a", 0, 0, 0]], "relaxed_in": "r²SCAN", "starting_structure": "a calculated one from the Alexandria database"}, "values": {"mean_charges_e": {"Ca": 1.45, "Fe": 0.67, "As": -1.31, "N": -1.62}, "mean_basin_volumes_Å3": {"Ca": 13.4, "Fe": 12.4, "As": 28.7, "N": 15.3}}, "ground_state": {"method": "r²SCAN", "program": "our DFT code", "energy_above_hull_meV_per_atom": 0, "magnetic_order": "antiferromagnetic"}, "notes_on_the_results": {"notes": ["The remaining notes are on the crystal's structure and ground state.", "In its magnetic order, a distortion shifts atoms by up to 0.04 Å, which is averaged out in the structure that is given."]}, "run_times": {"this_property": ["Our DFT code, r²SCAN single point with Bader charges (28 atoms, 240 k-points, spin-polarised): 2.2 min on 16 vCPUs (AMD EPYC)."]}}